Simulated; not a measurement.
{"material": "amorphous SiO₂/largely crystalline HfO₂ with an oxide layer of 75% U and 25% Be", "family": "dipole layers between amorphous silica and largely crystalline hafnia", "design": {"dopant": "Be", "codopant": "U", "share": 75}, "added_cations_1e14_per_cm2": {"Be": 1.81, "U": 5.44}, "method": "Learned potentials made this structure. NEP89 quenched the two films, and PET-MAD relaxed them, and then, with every mass set to 25 u, melted the middle of the stack at 5000 K, held it at 3200 K for 4.5 ps, cooled it to 1400 K in 9 ps and then to 100 K, and relaxed it. r²SCAN at 500 eV (PAW, Γ point, dipole correction) then relaxed it for up to 12 steps, towards 0.12 eV/Å. Atoms tagged 0 stayed where the potentials put them, and those tagged 2 moved as one body. The undoped stacks' and crystalline oxides' values were calculated beforehand in the DFT code, with the same PAW files. A threshold shift is the vacuum step of a blank, which is the same stack with a layer of HfO₂, less this stack's.", "check_against_measurements": "This method missed its check: for six elements, differences between mean shifts were 0.32 V off, where 0.25 was allowed and predicting no change gives 0.44. That supports a large change's direction, and not its size. The other quantities are unchecked. No measured shift was compared for Be. No measured shift was compared for U.", "limits": "There is no silicon channel, gate metal or fixed charge, and the layer was put at the interface by hand. The potentials have no explicit long-range electrostatics. PET-MAD's energies favour large dipoles more than r²SCAN's do, so it probably exaggerates differences between layers. The slab's free faces can set its gap. The melt's height is fixed by an assumed volume for each oxide, which the added thickness mostly repeats.", "note": "This is one small glass. Its step scatters from glass to glass by 0.6 to 1.2 V, depending on the layer, so only the mean of many is a prediction. A state's shares are as the DFT code divides it among the atoms, and another division would give other shares.", "zero_of_the_shifts": "The blank only adds HfO₂ to HfO₂, which should shift nothing, yet its vacuum step lies 0.26 ± 0.05 V from that of the stack with no layer, for an unknown cause. So the zero of these shifts is unsure by about that much, and those from the blank were mostly more negative than the measured ones. This layer's mean shift is negative from the blank and positive from the stack with no layer, so the calculation doesn't show which way it moves a threshold.", "threshold_shift_of_all_cells_V": {"mean": -0.044, "standard_error": 0.062, "cells": 123, "mean_from_the_stack_with_no_layer": 0.228}, "r2SCAN": {"vacuum_step_hafnia_less_silica_eV": -1.044, "slab_gap_eV": 1.619, "highest_filled_state_shares": {"Si": 0.0, "O": 0.96, "Hf": 0.04, "U": 0.0, "Be": 0.0}, "lowest_empty_state_shares": {"Si": 0.0, "O": 0.1, "Hf": 0.0, "U": 0.9, "Be": 0.0}, "threshold_shift_V": -0.751, "largest_force_left_eV_per_angstrom": 0.1, "dopants": {"Be": {"effective_coordination_number": 2.83, "oxygen_bond_angstrom": 1.544, "share_of_its_oxygens_on_Si": 0.67, "share_of_its_oxygens_on_Hf": 0.17}, "U": {"effective_coordination_number": 4.41, "oxygen_bond_angstrom": 1.997, "share_of_its_oxygens_on_Si": 0.19, "share_of_its_oxygens_on_Hf": 0.54}}, "Si_O_Si_bridges": 43, "oxygens_on_one_Si": 10, "O_O_bonds": 0}, "structure_from_the_learned_potentials": {"cell_angstrom": [10.5, 10.5, 30.0], "elements": "Si O O Si O O Si O O O O O O O O O O O Si Si O Si O O O O Si Si O O Si O O Si Si O Si O Si Si O O O O Si Si O O O O O O O Si Si O O O Si Si Si O O Si O O O Si O O O Si O O O O Hf O O O O Hf O O O O Hf O O O O O O Hf O Hf O O Hf O O O O Hf Hf Hf Hf Hf O Hf Hf Hf Hf O Hf Hf Hf O Hf O O O O Hf O Hf O O O O O O O O O O Hf O O Hf O Hf O O U O O O U Be O O O O O Be U O O O O O O U O U O O O U O O", "tags": "0010011010001101100100001001101110110010011110000110110111001001011101011112112111121122221212222122122211212111212211221112211122121222112221121111111111111111111111111111", "positions_angstrom": [[9.808, 4.388, 6.167], [6.827, 3.411, 7.961], [9.751, 6.465, 12.208], [0.954, 9.727, 6.615], [6.502, 7.398, 5.619], [5.075, 6.739, 9.896], [3.066, 4.568, 9.404], [2.878, 5.903, 8.523], [8.651, 7.564, 9.949], [0.759, 0.532, 5.629], [5.803, 4.938, 6.171], [9.678, 7.114, 7.623], [3.122, 7.52, 12.106], [3.249, 0.808, 9.363], [9.866, 4.404, 7.782], [3.116, 8.335, 9.524], [10.397, 0.999, 11.949], [4.779, 7.23, 7.456], [6.358, 0.833, 6.603], [9.011, 0.132, 11.331], [8.28, 4.0, 5.773], [10.03, 7.358, 6.059], [0.396, 3.266, 5.675], [7.738, 0.859, 7.501], [6.295, 4.438, 10.293], [0.888, 8.255, 5.934], [6.811, 3.658, 6.365], [9.822, 7.657, 11.097], [1.91, 9.768, 11.577], [4.859, 0.7, 7.319], [10.428, 3.978, 9.249], [10.054, 5.184, 16.895], [8.406, 4.364, 12.883], [3.263, 0.778, 7.753], [5.787, 3.325, 9.239], [3.697, 4.842, 10.9], [3.914, 7.117, 8.799], [10.159, 9.804, 7.637], [6.008, 0.054, 12.518], [6.037, 6.415, 6.814], [4.265, 3.652, 8.78], [4.553, 3.063, 19.129], [5.381, 2.01, 10.103], [1.555, 4.062, 9.348], [5.233, 5.495, 10.917], [0.844, 1.93, 6.48], [7.196, 6.24, 7.973], [6.655, 10.052, 5.622], [10.175, 5.834, 5.493], [7.83, 3.095, 16.229], [9.569, 4.876, 10.296], [2.39, 1.992, 7.043], [0.843, 7.62, 10.54], [3.885, 1.458, 10.716], [7.415, 8.677, 6.016], [9.552, 9.145, 11.773], [10.374, 2.518, 10.003], [5.648, 9.022, 12.053], [9.21, 0.554, 8.148], [8.287, 7.394, 8.391], [0.758, 2.378, 11.367], [6.299, 2.237, 5.758], [8.869, 8.301, 5.372], [2.264, 8.349, 10.943], [10.222, 1.77, 7.679], [2.396, 2.124, 11.313], [7.529, 0.447, 11.908], [10.448, 9.359, 15.158], [7.6, 8.695, 7.658], [8.984, 0.309, 9.727], [2.43, 9.941, 7.283], [9.63, 4.834, 11.954], [9.259, 1.335, 18.549], [7.881, 9.631, 19.298], [6.548, 9.788, 16.634], [6.17, 8.981, 24.617], [7.868, 4.308, 20.568], [3.893, 8.153, 15.175], [2.672, 8.984, 24.619], [5.36, 1.627, 16.255], [2.628, 7.753, 20.64], [2.742, 9.322, 19.392], [5.941, 3.323, 13.735], [4.417, 6.578, 22.615], [0.301, 8.142, 19.424], [6.625, 2.729, 20.743], [4.415, 2.581, 24.191], [9.669, 6.542, 24.576], [0.919, 9.303, 22.806], [2.669, 3.729, 24.628], [9.134, 8.055, 17.36], [6.166, 1.288, 24.562], [6.137, 5.462, 20.911], [2.669, 10.418, 23.086], [0.911, 1.333, 22.606], [6.171, 10.419, 23.089], [4.415, 1.328, 22.605], [0.21, 2.422, 16.112], [9.67, 10.423, 23.092], [9.67, 8.986, 24.624], [9.674, 5.43, 20.949], [4.42, 9.301, 22.8], [7.919, 1.332, 22.61], [4.421, 7.835, 24.195], [0.557, 1.705, 20.363], [7.905, 1.137, 20.378], [0.916, 2.581, 24.196], [2.629, 3.931, 19.035], [6.164, 3.729, 24.619], [0.89, 6.576, 20.547], [7.63, 8.174, 15.937], [9.771, 9.712, 18.58], [7.922, 7.835, 24.196], [2.901, 0.037, 16.668], [6.167, 5.169, 23.095], [2.668, 5.17, 23.101], [6.009, 9.713, 18.636], [4.787, 8.25, 19.408], [0.92, 7.837, 24.201], [9.667, 1.29, 24.566], [6.03, 0.173, 14.094], [2.853, 0.027, 21.006], [6.617, 1.281, 18.583], [9.669, 5.172, 23.102], [7.922, 6.581, 22.614], [4.367, 6.522, 20.441], [9.743, 0.122, 20.874], [6.066, 0.141, 20.897], [7.92, 4.055, 22.809], [7.923, 9.304, 22.803], [2.672, 5.252, 20.924], [2.669, 6.542, 24.572], [5.891, 7.361, 17.08], [2.665, 1.287, 24.557], [0.918, 4.056, 22.814], [6.172, 6.539, 24.566], [9.419, 3.226, 17.548], [0.087, 10.128, 16.626], [4.414, 4.052, 22.804], [7.917, 2.583, 24.196], [9.666, 3.732, 24.628], [4.437, 1.507, 20.496], [4.226, 0.212, 18.906], [0.915, 6.584, 22.618], [6.068, 2.934, 17.537], [2.503, 2.511, 20.49], [0.83, 10.201, 14.123], [1.243, 5.62, 18.807], [4.798, 7.654, 13.374], [5.96, 0.364, 15.571], [7.812, 6.01, 15.294], [6.5, 7.886, 14.262], [4.819, 5.912, 14.664], [4.598, 0.771, 11.99], [2.782, 2.922, 17.196], [0.915, 10.269, 12.602], [0.665, 6.785, 17.148], [2.312, 7.94, 17.665], [5.568, 4.56, 16.594], [0.712, 3.043, 18.737], [0.379, 3.737, 12.224], [7.868, 4.073, 18.606], [8.885, 9.209, 14.816], [6.865, 4.667, 14.409], [9.299, 2.736, 20.745], [1.66, 1.329, 16.683], [5.802, 5.96, 12.334], [0.531, 7.825, 15.386], [2.462, 5.76, 16.275], [4.164, 6.606, 16.639], [1.189, 0.224, 18.921], [3.97, 5.628, 18.65]]}, "structure_after_r2SCAN": {"cell_angstrom": [10.5, 10.5, 30.0], "elements": "Si O O Si O O Si O O O O O O O O O O O Si Si O Si O O O O Si Si O O Si O O Si Si O Si O Si Si O O O O Si Si O O O O O O O Si Si O O O Si Si Si O O Si O O O Si O O O Si O O O O Hf O O O O Hf O O O O Hf O O O O O O Hf O Hf O O Hf O O O O Hf Hf Hf Hf Hf O Hf Hf Hf Hf O Hf Hf Hf O Hf O O O O Hf O Hf O O O O O O O O O O Hf O O Hf O Hf O O U O O O U Be O O O O O Be U O O O O O O U O U O O O U O O", "tags": "0010011010001101100100001001101110110010011110000110110111001001011101011112112111121122221212222122122211212111212211221112211122121222112221121111111111111111111111111111", "positions_angstrom": [[9.808, 4.388, 6.167], [6.827, 3.411, 7.961], [9.779, 6.498, 12.209], [0.954, 9.727, 6.615], [6.502, 7.398, 5.619], [5.069, 6.712, 9.885], [3.068, 4.563, 9.39], [2.878, 5.903, 8.523], [8.648, 7.575, 9.951], [0.759, 0.532, 5.629], [5.803, 4.938, 6.171], [9.678, 7.114, 7.623], [3.145, 7.553, 12.05], [3.218, 0.802, 9.359], [9.866, 4.404, 7.782], [3.125, 8.348, 9.496], [10.403, 1.028, 11.929], [4.779, 7.23, 7.456], [6.358, 0.833, 6.603], [9.015, 0.16, 11.322], [8.28, 4.0, 5.773], [10.03, 7.358, 6.059], [0.396, 3.266, 5.675], [7.738, 0.859, 7.501], [6.296, 4.389, 10.287], [0.888, 8.255, 5.934], [6.811, 3.658, 6.365], [9.827, 7.68, 11.083], [1.924, 9.801, 11.516], [4.859, 0.7, 7.319], [10.45, 3.997, 9.231], [10.134, 5.098, 16.572], [8.43, 4.354, 12.766], [3.263, 0.778, 7.753], [5.782, 3.294, 9.224], [3.694, 4.825, 10.89], [3.914, 7.117, 8.799], [10.159, 9.804, 7.637], [6.006, 0.033, 12.399], [6.037, 6.415, 6.814], [4.265, 3.652, 8.78], [4.501, 2.982, 18.806], [5.36, 1.976, 10.073], [1.577, 4.016, 9.299], [5.236, 5.455, 10.881], [0.844, 1.93, 6.48], [7.196, 6.24, 7.973], [6.655, 10.052, 5.622], [10.175, 5.834, 5.493], [7.787, 3.07, 15.95], [9.649, 4.947, 10.269], [2.39, 1.992, 7.043], [0.845, 7.646, 10.517], [3.861, 1.452, 10.697], [7.415, 8.677, 6.016], [9.57, 9.176, 11.754], [10.348, 2.554, 10.01], [5.703, 9.031, 11.814], [9.21, 0.554, 8.148], [8.287, 7.394, 8.391], [0.76, 2.413, 11.351], [6.299, 2.237, 5.758], [8.869, 8.301, 5.372], [2.269, 8.372, 10.903], [10.222, 1.77, 7.679], [2.393, 2.135, 11.307], [7.54, 0.502, 11.906], [10.422, 9.264, 14.963], [7.6, 8.695, 7.658], [8.978, 0.32, 9.725], [2.43, 9.941, 7.283], [9.683, 4.874, 11.918], [9.247, 1.288, 18.275], [7.884, 9.556, 19.073], [6.515, 9.639, 16.47], [6.138, 8.93, 24.323], [7.859, 4.294, 20.283], [4.043, 8.181, 15.061], [2.64, 8.932, 24.325], [5.401, 1.547, 16.035], [2.625, 7.698, 20.374], [2.694, 9.268, 19.117], [5.933, 3.289, 13.534], [4.385, 6.527, 22.32], [0.378, 8.128, 19.149], [6.602, 2.698, 20.389], [4.383, 2.529, 23.897], [9.636, 6.491, 24.282], [0.887, 9.252, 22.512], [2.636, 3.678, 24.334], [9.152, 7.915, 17.141], [6.134, 1.236, 24.268], [6.109, 5.411, 20.61], [2.637, 10.367, 22.791], [0.879, 1.281, 22.312], [6.139, 10.367, 22.795], [4.382, 1.276, 22.311], [0.165, 2.247, 15.853], [9.638, 10.371, 22.798], [9.638, 8.934, 24.329], [9.655, 5.397, 20.645], [4.388, 9.25, 22.506], [7.887, 1.28, 22.315], [4.388, 7.783, 23.901], [0.543, 1.675, 20.096], [7.893, 1.109, 20.096], [0.884, 2.529, 23.902], [2.585, 3.866, 18.723], [6.131, 3.678, 24.324], [0.886, 6.528, 20.276], [7.637, 8.045, 15.782], [9.766, 9.662, 18.38], [7.889, 7.783, 23.902], [2.957, -0.057, 16.327], [6.135, 5.118, 22.8], [2.635, 5.118, 22.807], [5.988, 9.634, 18.477], [4.749, 8.142, 19.099], [0.887, 7.785, 23.906], [9.635, 1.239, 24.272], [5.935, -0.053, 13.978], [2.799, -0.015, 20.713], [6.629, 1.198, 18.302], [9.637, 5.121, 22.808], [7.89, 6.529, 22.319], [4.332, 6.45, 20.173], [9.753, 0.068, 20.566], [6.029, 0.082, 20.589], [7.887, 4.003, 22.514], [7.891, 9.252, 22.509], [2.633, 5.201, 20.629], [2.637, 6.49, 24.278], [5.981, 7.148, 16.891], [2.633, 1.236, 24.262], [0.886, 4.005, 22.52], [6.14, 6.488, 24.272], [9.464, 3.17, 17.283], [0.107, 9.949, 16.451], [4.382, 4.0, 22.509], [7.885, 2.532, 23.901], [9.634, 3.68, 24.334], [4.381, 1.456, 20.203], [4.2, 0.138, 18.636], [0.883, 6.532, 22.324], [6.088, 2.864, 17.319], [2.484, 2.474, 20.194], [0.843, 10.216, 14.044], [1.24, 5.601, 18.516], [4.88, 7.707, 13.222], [5.924, 0.214, 15.448], [7.83, 5.928, 15.153], [6.615, 7.832, 14.006], [4.809, 5.928, 14.49], [4.576, 0.764, 11.967], [2.683, 2.785, 16.928], [0.924, 10.308, 12.515], [0.687, 6.727, 16.858], [2.333, 7.881, 17.362], [5.522, 4.442, 16.317], [0.636, 3.088, 18.526], [0.43, 3.781, 12.205], [7.909, 4.026, 18.316], [8.86, 9.15, 14.645], [6.869, 4.596, 14.265], [9.269, 2.687, 20.476], [1.662, 1.164, 16.311], [5.845, 5.941, 12.271], [0.538, 7.736, 15.067], [2.472, 5.712, 16.024], [4.193, 6.542, 16.432], [1.2, 0.231, 18.608], [3.955, 5.541, 18.378]]}, "run_times": ["melt and quench of 2 cells with the learned potential PET-MAD, 64 runs (172 atoms): 2,895 to 4,950 s each on 4 vCPUs (AMD EPYC, Intel Xeon).", "r²SCAN relaxation, 128 runs (172 atoms): 465 to 4,455 s each on 16 vCPUs (AMD EPYC, Intel Xeon).", "HSE06 single point, 4 runs (172 atoms): 569 to 924 s each on 16 vCPUs (AMD EPYC)."]}